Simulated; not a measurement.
{"formula": "AgMn4O8", "space_group": "I4/m", "property": "surface energy and work function", "of": {"face": "(3 1 0)", "termination": "O, with 2 O at 0.85 Å beneath it as cut"}, "method": {"name": "r²SCAN on a slab", "program": "dft", "known_error": "In our r²SCAN tests on four faces of Fe and Ni, work functions were 0.25 to 1.0 eV too low, and Fe's mean surface energy matched measurement; other magnets' are untested."}, "notes": ["The slab was started in the crystal's magnetic order, and no other was tried at the face.", "The surface stress is rough: in our test on one face of a metal, it went from 0.8 to 1.9 N/m with the mesh and the thickness.", "The moments are sizes, for each element's outermost atoms, however deep those lie. Each is within a sphere whose radius is about 0.4 of its atom's shortest bond, so a change in that bond at the face changes the value by that alone.", "The cut isn't flat, but goes round some atoms.", "The cut breaks 9.2 Mn–O (1.86 to 1.95 Å) and 4.6 Ag–O (2.42 Å) bonds per nm², for the two new faces together.", "The slab's atoms weren't shaken in DFT, so any distortion that orders the orbitals at the face may have been missed. In our tests with a U on six faces whose ions have a choice of orbitals, shaking lowered two surface energies, by 12 and 23%.", "The slab is bare and stoichiometric. A learned potential (PET-OMat) chose its cut and starting positions, from which r²SCAN relaxed it, with its middle held. A reconstruction may have been missed, and no other thickness was tried.", "The remaining notes are on the crystal's structure and ground state.", "Without a U, r²SCAN can turn an insulating oxide or halide with moments into a metal.", "r²SCAN can give a metal moments that are too large, or that the real one lacks, and can choose the wrong order."], "caution": "Some of these results are doubtful; see the notes after them.", "structure": {"cell": {"a": 9.685, "c": 2.843}, "sites": [["Ag", "2a", 0, 0, 0], ["Mn", "8h", 0.1674, 0.3511, 0], ["O", "8h", 0.1524, 0.8022, 0], ["O", "8h", 0.1625, 0.543, 0]], "relaxed_in": "r²SCAN", "starting_structure": "a calculated one from the Open Quantum Materials Database", "slab": {"atoms": 52, "thickness_A": 12.3, "surface_cell": {"a": 2.84, "b": 15.38, "gamma": 84.7}}}, "values": {"surface_energy_J_per_m2": 0.75, "work_function_eV": 6.47, "tensile_surface_stress_averaged_over_directions_N_per_m": 2.6, "outer_atoms_move_out_from_slab_middle_A": {"O": -0.01}, "moment_within_spheres_of_topmost_atoms_μB": {"Mn": 2.39}, "their_moment_within_spheres_in_the_crystal_μB": {"Mn": 2.4}}, "ground_state": {"method": "r²SCAN", "program": "dft", "energy_above_hull_meV_per_atom": 15, "magnetic_order": "antiferromagnetic"}, "notes_on_the_results": {"notes": ["In r²SCAN+U (U = 1.7 eV on Mn) the crystal is a metal. Here it's relaxed and cut without the U, which our slabs keep only for closed shells, or for magnets with a clear gap. The slab's d or f electrons may still have settled in other orbitals than the crystal's, which isn't checked directly.", "The remaining notes are on the crystal's structure and ground state.", "Against the structure on which the magnetic orders were first compared, the lowest one's relaxation strains the crystal by up to 2.1%.", "The ground state's Fermi level lies about 0.5 eV above a gap of about 1.0 eV, with 1 electron between them for every 13 atoms."]}, "run_times": {"this_property": ["The learned potential PET-OMat, first guess at the structure, which DFT may not use (13 atoms): 12 s on 4 vCPUs (AMD EPYC).", "The learned potential PET-OMat, screening and relaxations of candidate slabs, 4 runs: from 82 s (at most 96 atoms, 1 face) to 5.2 min (at most 96 atoms, 13 faces) on 16 vCPUs (AMD EPYC), summing to 10 min.", "r²SCAN relaxation in a fixed cell, 5 runs (spin-polarised, cell with vacuum): from 3.2 min (52 atoms, 42 k-points, 6 steps) to 15 min (78 atoms, 28 k-points, 9 steps) on 16 vCPUs (Intel Xeon), summing to 31 min.", "r²SCAN single point, 10 runs (spin-polarised): from 90 s (13 atoms, 1,596 k-points) to 8.0 min (78 atoms, 60 k-points, cell with vacuum) on 16 vCPUs (Intel Xeon), summing to 37 min.", "Together these used 21 vCPU-hours.", "These runs were for 5 cuts of its faces together."]}}